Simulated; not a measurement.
{"formula": "BaSiS3", "space_group": "C2/c", "property": "electric field gradients and quadrupole couplings", "method": {"name": "r²SCAN+rVV10", "program": "dft", "known_error": "In our tests on 74 crystals, 83 quadrupole couplings of various elements lay typically 10% from the measured ones, and within 25% four times in five, though small ones can be far off."}, "notes": ["The gradients are for atoms at rest. Vzz is the tensor's principal value of largest size. A coupling is the size of eQVzz/h, for the isotope's tabulated quadrupole moment Q (Stone, IAEA, INDC(NDS)-0833, 2021). A site's number counts its element's sites in the structure's order.", "The remaining notes are on the crystal's structure and ground state.", "The gap in r²SCAN+rVV10 is typically 20 to 30% too narrow, by our tests."], "caution": "Some of these results are doubtful; see the notes after them.", "structure": {"cell": {"a": 15.601, "b": 8.994, "c": 13.532, "beta": 112.8}, "sites": [["Ba", "4c", 0.25, 0.25, 0], ["Ba", "8f", 0.0798, 0.2405, 0.5003], ["Si", "4e", 0, 0.6681, 0.25], ["Si", "8f", 0.1236, 0.039, 0.2515], ["S", "4e", 0, 0.1526, 0.25], ["S", "8f", 0.0492, 0.4372, 0.8977], ["S", "8f", 0.1185, 0.2025, 0.7504], ["S", "8f", 0.1281, 0.0932, 0.1041], ["S", "8f", 0.226, 0.0935, 0.3983]], "relaxed_in": "r²SCAN+rVV10", "starting_structure": "a calculated one from the Alexandria database"}, "values": {"sites": {"Ba1": {"Vzz_1e21_V_per_m2": -2.05, "asymmetry": 0.19, "isotope": "137Ba", "quadrupole_coupling_size_MHz": 11.7, "highest_NQR_line_MHz": 5.89}, "Ba2": {"Vzz_1e21_V_per_m2": -1.4, "asymmetry": 0.56, "isotope": "137Ba", "quadrupole_coupling_size_MHz": 7.98, "highest_NQR_line_MHz": 4.19}, "Si1": {"Vzz_1e21_V_per_m2": -4.42, "asymmetry": 0.4}, "Si2": {"Vzz_1e21_V_per_m2": -4.0, "asymmetry": 0.39}, "S1": {"Vzz_1e21_V_per_m2": -11.6, "asymmetry": 0.87, "Vzz_axis": "at 90° to its shortest bond (to Si)", "isotope": "33S", "quadrupole_coupling_size_MHz": 19.5, "highest_NQR_line_MHz": 10.9}, "S2": {"Vzz_1e21_V_per_m2": 11.1, "asymmetry": 0.01, "Vzz_axis": "towards a neighbouring Si", "isotope": "33S", "quadrupole_coupling_size_MHz": 18.6, "highest_NQR_line_MHz": 9.31}, "S3": {"Vzz_1e21_V_per_m2": -11.7, "asymmetry": 0.87, "Vzz_axis": "at 90° to its shortest bond (to Si)", "isotope": "33S", "quadrupole_coupling_size_MHz": 19.6, "highest_NQR_line_MHz": 10.9}, "S4": {"Vzz_1e21_V_per_m2": 11.2, "asymmetry": 0.02, "Vzz_axis": "towards a neighbouring Si", "isotope": "33S", "quadrupole_coupling_size_MHz": 18.8, "highest_NQR_line_MHz": 9.39}, "S5": {"Vzz_1e21_V_per_m2": 11.1, "asymmetry": 0.01, "Vzz_axis": "towards a neighbouring Si", "isotope": "33S", "quadrupole_coupling_size_MHz": 18.7, "highest_NQR_line_MHz": 9.33}}}, "ground_state": {"method": "r²SCAN+rVV10", "program": "dft", "energy_above_hull_meV_per_atom": 60, "magnetic_order": "none"}, "notes_on_the_results": {"notes": ["By Löwdin's projections, S1's p orbital along the axis of Vzz holds 1.74 electrons, and the two across it 1.45 each on average; S3's p orbital along the axis of Vzz holds 1.74 electrons, and the two across it 1.45 each on average; S4's p orbital along the axis of Vzz holds 1.35 electrons, and the two across it 1.71 each on average. These counts move charge from anions to cations, so they compare only between sites with like neighbours, and to about 0.03 electron. In our tests such counts followed large changes of a gradient, but not always those of about 10%.", "Where the asymmetry is near 1, Vzz's sign and axis say little."]}, "run_times": {"this_property": ["r²SCAN+rVV10 single point with electric field gradients (30 atoms, 60 k-points): 27 s on 16 vCPUs (AMD EPYC).", "r²SCAN+rVV10 single point (30 atoms, 60 k-points): 31 s on 16 vCPUs (AMD EPYC).", "Together these used 15 vCPU-minutes."]}}